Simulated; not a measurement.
{"formula": "Mg2AuGa", "space_group": "P4/mmm", "property": "relaxed structure and formation energy", "method": {"name": "r²SCAN", "program": "dft", "known_error": "On alloys and other crystals with few anions or none in our tests, it missed measured formation enthalpies by 0.05 eV per atom and volumes by 1.5% on average. Its competing phases and elements may have used any of our builds. Put on one zero, their energies agreed within 0.13 meV per atom in nine of ten, but about one magnetic run in fifty ended in another state."}, "notes": ["A learned potential took the relaxation's first steps, and DFT finished it. No distortion of lower symmetry was looked for, except any that an order of spins or orbitals brings, so the crystal may be unstable against one.", "The values with spin–orbit coupling rest on a further run, with no atom moved. All the others leave it out.", "The hull is built from a list of measured and predicted phases of these elements, in the same method. Most of those were relaxed by a learned potential and then loosely by DFT, which in a few left the potential's cell as it was.", "In our tests the cohesive energies of 22 transition metals missed by 0.4 eV per atom on average, and a compound carries its elements' errors in proportion.", "The states at the Fermi level are averaged over about 0.1 eV.", "The formation energy is relative to hcp Mg, fcc Au and α-Ga."], "caution": "Some of these results are doubtful; see the notes after them.", "values": {"formation_energy_eV_per_atom": -0.37, "energy_above_hull_meV_per_atom": 35, "cohesive_energy_eV_per_atom": 2.79, "band_gap_eV": 0.0, "states_at_fermi_level_per_eV_per_atom": 0.29, "unenhanced_sommerfeld_coefficient_mJ_per_K2_per_mol_of_atoms": 0.69, "density_g_per_cm3": 7.29, "volume_Å3_per_atom": 17.96, "magnetic_order": "none", "formation_energy_with_spin_orbit_eV_per_atom": -0.377, "band_gap_with_spin_orbit_eV": 0.0, "states_at_fermi_level_with_spin_orbit_per_eV_per_atom": 0.29, "dimensions_of_bonding": 3, "is_polar": false, "nearest_neighbours_Å": {"Mg–Au": 2.83, "Mg–Ga": 2.89}, "neighbours": {"Mg": "4 Au at 2.83 Å, 4 Ga at 2.89 Å and 6 Mg (1 at 3.08, 1 at 3.30 and 4 at 3.36 Å)", "Au": "8 Mg at 2.83 Å and 2 Ga at 3.19 Å", "Ga": "8 Mg at 2.89 Å and 2 Au at 3.19 Å"}, "shortest_distances_of_other_pairs_Å": {"Au–Au": 3.36, "Ga–Ga": 3.36}, "lowest_mixture_of_other_formulas": [{"formula": "Mg5Au3", "space_group": "I4/mcm", "share_of_atoms": 0.571, "formation_energy_eV_per_atom": -0.542, "structure_is_from": "Alexandria"}, {"formula": "MgGa2", "space_group": "P6_3/mmc", "share_of_atoms": 0.321, "formation_energy_eV_per_atom": -0.149, "structure_is_from": "the Materials Project"}, {"formula": "MgAuGa", "space_group": "P-62m", "share_of_atoms": 0.107, "formation_energy_eV_per_atom": -0.447, "structure_is_from": "the Materials Project"}], "energy_above_that_mixture_meV_per_atom": 35}, "structure": {"cell": {"a": 3.356, "c": 6.378}, "sites": [["Mg", "2g", 0, 0, 0.2411], ["Au", "1c", 0.5, 0.5, 0], ["Ga", "1d", 0.5, 0.5, 0.5]], "relaxed_in": "r²SCAN", "before_relaxation": {"source": "a calculated one from the Alexandria database", "space_group": "P4/mmm", "cell": {"a": 3.438, "c": 6.277}, "sites": [["Mg", "2g", 0, 0, 0.2422], ["Au", "1c", 0.5, 0.5, 0], ["Ga", "1d", 0.5, 0.5, 0.5]]}}, "notes_on_the_results": {"notes": ["Another structure of this formula, one from Alexandria in space group P2_1/m, lies 29 meV per atom below the crystal. That structure has a formation energy of −0.399 eV per atom and 18.6 Å³ per atom, and is listed with 8 atoms in its primitive cell. On its own mesh of k-points, that structure's gap is zero in r²SCAN.", "No moments survive from a start with parallel spins."]}, "run_times": {"relaxation_and_ground_state": ["The learned potential PET-MAD, first guess at the structure, which DFT may not use (4 atoms): 10 s on 4 vCPUs (Intel Xeon).", "r²SCAN single point, 3 runs (4 atoms): from 4 s (432 k-points, spin-polarised, light settings) to 5 s (432 k-points, light settings) on 4 vCPUs, summing to 14 s.", "r²SCAN relaxation, 2 runs (4 atoms, 512 k-points): 5 s (2 steps) and 12 s (10 steps) on 4 vCPUs (Intel Xeon).", "r²SCAN relaxation (4 atoms, 2,744 k-points, 10 steps): 18 s on 16 vCPUs (Intel Xeon).", "r²SCAN single point with band energies (4 atoms, 576 k-points, bands at 269 k-points): 12 s on 4 vCPUs (Intel Xeon).", "r²SCAN single point with density of states (4 atoms, 2,000 k-points): 10 s on 4 vCPUs (AMD EPYC).", "r²SCAN+SOC single point with density of states (4 atoms, 2,000 k-points): 27 s on 16 vCPUs (Intel Xeon).", "Together these used 16 vCPU-minutes."]}}